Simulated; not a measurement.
{"formula": "CaB6", "space_group": "Pm-3m", "property": "relaxed structure and ground state", "method": {"name": "BLYP", "program": "dft", "in_general": "The crystal is relaxed with density functional theory in a plane-wave PAW code, using BLYP, a GGA functional, with spin. DFT starts from a learned potential's guess (PET-MAD or PET-OMat) where that lies near the starting structure, and from the starting structure too where the guess goes far. A few collinear magnetic orders are tried wherever a moment survives, and the relaxation keeps the starting symmetry unless such an order lowers it. All this is at 0 K, for perfectly ordered crystals, without zero-point energy, spin–orbit coupling, a Hubbard U or long-range dispersion forces."}, "structure": {"cell": {"a": 4.165}, "sites": [["Ca", "1a", 0, 0, 0], ["B", "6f", 0.202, 0.5, 0.5]], "relaxed_in": "BLYP", "starting_structure": "a measured one from the Crystallography Open Database", "before_relaxation": {"space_group": "Pm-3m", "cell": {"a": 4.15}, "sites": [["Ca", "1a", 0, 0, 0], ["B", "6f", 0.2, 0.5, 0.5]]}}, "values": {"volume_Å3_per_atom": 10.32, "density_g_per_cm3": 2.41, "formation_energy_eV_per_atom": -0.481, "band_gap_eV": 0.0, "magnetic_order": "none"}, "measured": ["Measured at an unlisted temperature: a = 4.150 Å (Zeitschrift für Physikalische Chemie, Abteilung B: Chemie der Elementarprozesse, Aufbau der Materie 19, 314, 1932; COD 1010302). Cells that old were often given in kX units, and so may be 0.2% too short. The relaxed volume is 1.1% larger. In the measured cell, the relaxed fractional coordinates put every atom within 0.01 Å of its measured place."], "notes_on_the_results": {"notes": ["Relaxed CaB₆: space group Pm-3m, 7 atoms in the primitive cell, 10.32 Å³ per atom, 2.41 g/cm³", "Neighbours: Ca has 24 B at 3.06 Å. B has 5 B (1 at 1.68 and 4 at 1.76 Å) and 4 Ca at 3.06 Å.", "Formation energy: −0.481 eV per atom, from fcc Ca (space group Fm-3m) and α-rhombohedral B (space group R-3m).", "Magnetism: no moments survive from a start with parallel spins.", "Band gap (BLYP): none, or under 0.05 eV, as the valence and conduction bands touch or nearly do. The density of states at the Fermi level, averaged over about 0.1 eV, is under 0.02 per eV per atom."]}, "run_times": {"this_calculation": ["BLYP single point, 3 runs (7 atoms): from 3 s (128 k-points, spin-polarised) to 4 s (256 k-points, spin-polarised, light settings) on 4 vCPUs (Intel Xeon), summing to 10 s.", "BLYP relaxation, 3 runs (7 atoms): from 3 s (9×9×9 k-mesh, 6 steps) to 7 s (500 k-points, 4 steps) on 4 vCPUs, summing to 16 s.", "BLYP single point with band energies, 4 runs (7 atoms, 500 k-points): from 3 s (bands at 79 k-points) to 6 s (bands at 340 k-points) on 4 vCPUs, summing to 16 s.", "Together these used 2.8 vCPU-minutes."]}}